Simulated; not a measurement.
{"formula": "Sr2MgCu4Si3", "space_group": "P-4m2", "property": "electric field gradients and quadrupole couplings", "method": {"name": "r²SCAN", "program": "dft", "known_error": "In our tests on 74 crystals, 83 quadrupole couplings of various elements lay typically 10% from the measured ones, and within 25% four times in five, though small ones can be far off."}, "notes": ["The gradients are for atoms at rest. Vzz is the tensor's principal value of largest size. A coupling is the size of eQVzz/h, for the isotope's tabulated quadrupole moment Q (Stone, IAEA, INDC(NDS)-0833, 2021). A site's number counts its element's sites in the structure's order."], "caution": "Some of these results are doubtful; see the notes after them.", "structure": {"cell": {"a": 4.224, "c": 10.108}, "sites": [["Sr", "2g", 0, 0.5, 0.262], ["Mg", "1a", 0, 0, 0], ["Cu", "1c", 0.5, 0.5, 0.5], ["Cu", "1d", 0, 0, 0.5], ["Cu", "2g", 0, 0.5, 0.8601], ["Si", "1b", 0.5, 0.5, 0], ["Si", "2g", 0, 0.5, 0.6214]], "relaxed_in": "r²SCAN", "starting_structure": "a calculated one from the Alexandria database"}, "values": {"sites": {"Sr": {"Vzz_1e21_V_per_m2": 2.88, "asymmetry": 0.28, "isotope": "87Sr", "quadrupole_coupling_size_MHz": 21.3, "highest_NQR_line_MHz": 3.52}, "Mg": {"Vzz_1e21_V_per_m2": 1.37, "asymmetry": 0.0, "isotope": "25Mg", "quadrupole_coupling_size_MHz": 6.58, "highest_NQR_line_MHz": 1.97}, "Cu1": {"Vzz_1e21_V_per_m2": 0.23, "asymmetry": 0.0, "Vzz_axis": "along c", "isotope": "63Cu", "quadrupole_coupling_size_MHz": 1.2, "highest_NQR_line_MHz": 0.6}, "Cu2": {"Vzz_1e21_V_per_m2": 0.62, "asymmetry": 0.0, "Vzz_axis": "along c", "isotope": "63Cu", "quadrupole_coupling_size_MHz": 3.32, "highest_NQR_line_MHz": 1.66}, "Cu3": {"Vzz_1e21_V_per_m2": 6.25, "asymmetry": 0.21, "Vzz_axis": "at right angles to c", "isotope": "63Cu", "quadrupole_coupling_size_MHz": 33.3, "highest_NQR_line_MHz": 16.8}, "Si1": {"Vzz_1e21_V_per_m2": -0.44, "asymmetry": 0.0}, "Si2": {"Vzz_1e21_V_per_m2": 0.86, "asymmetry": 0.49}}}, "ground_state": {"method": "r²SCAN", "program": "dft", "energy_above_hull_meV_per_atom": 75, "magnetic_order": "none"}, "notes_on_the_results": {"notes": ["By Löwdin's projections, Cu1's d orbitals hold 9.68 electrons, and dxy + dx²−y² − (dxz + dyz)/2 − dz² is 0.00, with z along the axis of Vzz; Cu2's d orbitals hold 9.68 electrons, and dxy + dx²−y² − (dxz + dyz)/2 − dz² is −0.01, with z along the axis of Vzz; Cu3's d orbitals hold 9.74 electrons, and dxy + dx²−y² − (dxz + dyz)/2 − dz² is −0.03, with z along the axis of Vzz. These counts move charge from anions to cations, so they compare only between sites with like neighbours, and to about 0.03 electron. A positive imbalance makes Vzz more positive, but uneven p orbitals, which aren't counted, often outweigh it.", "At Sr, Mg, Si1 and Si2, a coarser mesh of k-points may change the gradient by up to a quarter, or by 0.04 × 10²¹ V/m² where it is small."]}, "run_times": {"this_property": ["r²SCAN single point with electric field gradients (10 atoms, 2,250 k-points): 14 s on 16 vCPUs (AMD EPYC).", "r²SCAN single point with electric field gradients (10 atoms, 1,024 k-points): 58 s on 4 vCPUs (Intel Xeon).", "r²SCAN single point (10 atoms, 486 k-points): 42 s on 4 vCPUs (Intel Xeon).", "Together these used 10 vCPU-minutes."]}}